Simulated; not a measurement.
{"formula": "Sr2PdPt4Ge3", "space_group": "P-4m2", "property": "orbital make-up of the electronic states", "method": {"name": "r²SCAN, with Löwdin's projections of the states", "program": "our DFT code", "known_error": "In our tests on 61 crystals, our DFT code and VASP agreed within 0.05 eV on a centre and 1 point on a share nine times in ten, but another choice of orbitals often changes a share by 10 to 60% of itself, and typically moves a centre by 0.1 eV, or by 0.3 for an early metal's d and 0.7 for a metal's p."}, "notes": ["Our DFT code projects the states on free atoms' orbitals, made orthogonal by Löwdin's method, and our own script averages over energy, so counts and shares are approximate.", "A shell's centre is the mean energy of the middle 80% of its filled states, over all its element's atoms, and its marks are the means around their 10% and 90% points. Its count includes its share of the bonds, so a formally empty shell has one too.", "Energies are from the Fermi level, and states are counted down to −12 eV, or −17 for Ge 4s and Ge 4p. A shell may have gaps between its marks, so its centre is a mean and needn't be a level. Weight in a distant band can pull a mark far out, and the centre too.", "Densities of states are of both spins, and are converged to about 5%, except beside narrow peaks and in dips. Those at the Fermi level are averaged over about 0.1 eV, so beside a steep edge they take in its tail.", "The rest of the states lies in shells that aren't named, such as most elements' outer s, or in no orbital, as between the atoms. Most metals' empty p shells aren't projected on, so their neighbours' counts and shares take in part of that weight.", "The empty d shell of Sr is projected on for the shares, and not for the counts.", "The d shell of Sr is wide enough to take in part of the neighbours' states, so its weight at the Fermi level can be too high.", "These states are calculated without spin–orbit coupling, which would split Pt 5d."], "structure": {"cell": {"a": 4.351, "c": 10.413}, "sites": [["Sr", "2g", 0, 0.5, 0.2437], ["Pd", "1a", 0, 0, 0], ["Pt", "1c", 0.5, 0.5, 0.5], ["Pt", "1d", 0, 0, 0.5], ["Pt", "2g", 0, 0.5, 0.8574], ["Ge", "1b", 0.5, 0.5, 0], ["Ge", "2g", 0, 0.5, 0.6241]], "relaxed_in": "r²SCAN", "starting_structure": "a calculated one from the Alexandria database"}, "values": {"filled_shells": {"Pd 4d": {"electrons_per_atom": 9.4, "centre_eV": -2.64, "lower_mark_eV": -4.6, "upper_mark_eV": -0.9}, "Pt 5d": {"electrons_per_atom": 9.1, "centre_eV": -3.57, "lower_mark_eV": -5.3, "upper_mark_eV": -1.5}, "Ge 4s": {"electrons_per_atom": 1.6, "centre_eV": -9.09, "lower_mark_eV": -10.6, "upper_mark_eV": -2.4}, "Ge 4p": {"electrons_per_atom": 3.0, "centre_eV": -3.82, "lower_mark_eV": -6.0, "upper_mark_eV": -0.6}}, "states_at_the_fermi_level_per_eV_per_atom": 0.51, "mean_states_per_eV_per_atom_in_ranges_from_the_fermi_level": {"−1.5 to 0 eV": 0.63, "−0.3 to 0 eV": 0.57, "0 to 0.3 eV": 0.49, "0 to 1.5 eV": 0.41}, "shares_at_the_fermi_level_percent": {"Pt 5d": 33, "Ge 4p": 30, "Sr 4d": 13, "Pd 4d": 10, "Ge 4s": 4, "the rest": 11}, "states_at_the_fermi_level_per_eV_per_atom_of_its_element": {"Sr 4d": 0.33, "Pd 4d": 0.51, "Pt 5d": 0.42, "Ge 4s": 0.062, "Ge 4p": 0.51}}, "ground_state": {"method": "r²SCAN", "program": "our DFT code", "energy_above_hull_meV_per_atom": 53, "magnetic_order": "none"}, "notes_on_the_results": {"notes": ["Within 1.5 eV of the Fermi level the density of states, per eV and atom and averaged over about 0.1 eV, is highest (1.10) at the lower end of that range. Within 1.5 eV of the Fermi level it is lowest (0.33) at +1.40 eV."]}, "run_times": {"this_property": ["Our DFT code, r²SCAN single point with density of states, 2 runs (10 atoms, 256 k-points, 1,575-point k-mesh for the density of states): 37 to 38 s each on 16 vCPUs (AMD EPYC).", "Of these, the runs added for the analysis of the shells (methods run: r²SCAN) used 9.9 vCPU-minutes.", "Of these, the runs added for the analysis of the Fermi level (methods run: r²SCAN) used 10 vCPU-minutes.", "A calculation may also rest on runs that weren't added for it."]}}